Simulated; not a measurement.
{"formula": "LiMgSbO4", "space_group": "Imma", "property": "orbital make-up of the electronic states", "method": {"name": "r²SCAN, with Löwdin's projections of the states", "program": "our DFT code", "known_error": "In our tests on 61 crystals, our DFT code and VASP agreed within 0.05 eV on a centre and 1 point on a share nine times in ten, but another choice of orbitals often changes a share by 10 to 60% of itself, and typically moves a centre by 0.1 eV, or by 0.3 for an early metal's d and 0.7 for a metal's p."}, "notes": ["Our DFT code projects the states on free atoms' orbitals, made orthogonal by Löwdin's method, and our own script averages over energy, so counts and shares are approximate.", "A shell's centre is the mean energy of the middle 80% of its filled states, over all its element's atoms, and its marks are the means around their 10% and 90% points. Its count includes its share of the bonds, so a formally empty shell has one too.", "What a shell has below the lowest energy that is counted, as in the 2s bands of N, O and F, is left out, so its count can be short.", "Energies are from the valence-band top, and states are counted down to −12 eV, or −17 for Sb 5s. A shell may have gaps between its marks, so its centre is a mean and needn't be a level. Weight in a distant band can pull a mark far out, and the centre too.", "The shares of the highest filled and the lowest empty state are means over any states that are degenerate with them. Those within 0.3 eV can differ, since a flatter band nearby can outweigh that state.", "These states are calculated without spin–orbit coupling, which would split Sb 5p.", "The remaining notes are on the crystal's structure and ground state.", "The gap in r²SCAN is typically 20 to 30% too narrow, by our tests."], "caution": "Some of these results are doubtful; see the notes after them.", "values": {"filled_shells": {"Sb 5s": {"electrons_per_atom": 0.8, "centre_eV": -7.39, "lower_mark_eV": -10.4, "upper_mark_eV": -6.6}, "Sb 5p": {"electrons_per_atom": 1.1, "centre_eV": -4.11, "lower_mark_eV": -5.1, "upper_mark_eV": -2.8}, "O 2p": {"electrons_per_atom": 5.2, "centre_eV": -1.88, "lower_mark_eV": -4.8, "upper_mark_eV": -0.3}}, "shares_within_0.3_eV_of_the_valence_band_top_percent": {"O 2p": 98, "the rest": 2}, "shares_within_0.3_eV_of_the_conduction_band_bottom_percent": {"O 2p": 28, "Sb 5s": 26, "the rest": 46}, "shares_of_the_highest_filled_state_percent": {"O 2p": 99, "the rest": 1}, "shares_of_the_lowest_empty_state_percent": {"O 2p": 25, "Sb 5s": 25, "the rest": 50}}, "structure": {"cell": {"a": 6.015, "b": 6.136, "c": 8.593}, "sites": [["Li", "4e", 0, 0.25, 0.6473], ["Mg", "4c", 0.25, 0.25, 0.25], ["Sb", "4a", 0, 0, 0], ["O", "8h", 0, 0.0199, 0.2249], ["O", "8i", 0.2249, 0.25, 0.0022]], "relaxed_in": "r²SCAN", "starting_structure": "a calculated one from the Alexandria database"}, "ground_state": {"method": "r²SCAN", "program": "our DFT code", "energy_above_hull_meV_per_atom": 22, "magnetic_order": "none"}, "notes_on_the_results": {"notes": ["The rest of the states lies in shells that aren't named, such as most elements' outer s, or in no orbital, as between the atoms. At the conduction-band bottom it is so large that the named shells are a poor description. Most metals' empty p shells aren't projected on, so their neighbours' counts and shares take in part of that weight."]}, "run_times": {"this_property": ["Our DFT code, r²SCAN single point with density of states (14 atoms, 6×6×6 k-mesh, 13×13×13 k-mesh for the density of states): 44 s on 16 vCPUs (Intel Xeon)."]}}